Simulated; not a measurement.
{"series": "The residual resistivity of HfSi2 (C49) with defects, about 6 for each 100 of all the crystal's sites", "what_changes": "the defect", "about": "These values are gathered from the members' own records, and the series may have further members that aren't given here. A pair of members is compared in the methods that have both. The methods disagree on it if two put it in opposite orders, each by more than any stated margin, and it's otherwise too close to tell if one is within that margin. Signs are counted likewise. A percentage is null where the mean size is within the margin. Agreement between methods doesn't show that they're right.", "quantities": [{"quantity": "the residual resistivity, in µΩ·cm", "methods_and_checks": ["The Kubo–Greenwood formula on plane-wave DFT in VASP, with our own extrapolation from an added scattering rate η to none, in three random supercells of about 200 sites, with their atoms at rest after relaxations by a learned potential and then PBEsol. The cells' scatter leaves a value unsure by several per cent or more, in all the methods alike, so close members' order is unsure. We didn't calculate whether a crystal would hold so much disorder. We compared about 680 of our results with about 3 defects for each 100 sites, in PBEsol, with the dilute limit by another method and program, which they needn't match exactly. In hosts with ample carriers, about 530 defects with no spin gave a median of 0.99 times that limit, with four fifths between 0.78 and 1.22 times, and all between 0.3 and 2.5. Another 70 weak scatterers, whose limit is under 5 µΩ·cm, gave 0.8 to 2.3 times, and 34 that were run with spin 0.2 to 1.9. In semimetals and other hosts with few carriers, 46 gave 0.1 to 3.3 times. That leaves out the cases that we call unresolved and ten whose guests lay in another place, and no larger amount was compared. The functionals share these errors, so their spread is no bound on them. This method narrowly passed its lab check on crystals. r²SCAN (or PBEsol, for three with moments) was off by a factor of 1.32 on average, where our limit for passing is 1.35, against the measured residual resistivities of 21 crystals with 2 to 26% of vacancies or solutes. It gave 0.6 to 1.3 times the measured value, but 3.5 times for one nitride whose perfect crystal is unstable. It put in the right order all ten pairs that differ only in amount, and whose measured values differ by over 20%. None had interstitials or exchanged atoms, and none was of NiAl, TiN, Ru, Mo, Rh or Ir."], "members": [{"member": "Hf on sites of Si", "note": "In the relaxation up to 13 of a cell's atoms on sites moved by over 0.6 Å, so many of its defects may have changed their form, and the name says only how they began. A cell changed its shape by 3%, which a film's surroundings might not allow.", "r²SCAN": 179.0, "PBEsol": 170.0, "LDA": 171.0}, {"member": "Si on sites of Hf", "note": "In the relaxation up to 10 of a cell's atoms on sites moved by over 0.6 Å, so many of its defects may have changed their form, and the name says only how they began.", "r²SCAN": 143.0, "PBEsol": 138.0, "LDA": 139.0}, {"member": "vacancies on sites of Hf", "r²SCAN": 129.0, "PBEsol": 129.0, "LDA": 131.0}, {"member": "vacancies on sites of Si", "r²SCAN": 180.0, "PBEsol": 172.0, "LDA": 173.0}], "agreement": {"margin": 2.0, "all methods": {"on_each_member's_sign": {"agree": 4, "disagree": 0}, "on_each_pair's_order": {"agree": 5, "disagree": 0, "too_close_to_tell": 1}}, "PBEsol against r²SCAN": {"on_each_member's_sign": {"agree": 4, "disagree": 0}, "on_each_pair's_order": {"agree": 5, "disagree": 0, "too_close_to_tell": 1}, "mean_difference": -5.5, "mean_absolute_difference_as_percent_of_the_mean_size": 3.5, "mean_absolute_difference_in_changes_between_members_as_percent_of_their_mean_size": 15.9}, "LDA against r²SCAN": {"on_each_member's_sign": {"agree": 4, "disagree": 0}, "on_each_pair's_order": {"agree": 5, "disagree": 0, "too_close_to_tell": 1}, "mean_difference": -4.25, "mean_absolute_difference_as_percent_of_the_mean_size": 3.3, "mean_absolute_difference_in_changes_between_members_as_percent_of_their_mean_size": 17.5}}}]}